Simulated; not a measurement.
{"material": "amorphous Al₀.₉Sc₀.₁O₁.₀₉N₀.₂₇ on Si", "family": "amorphous insulators on silicon, germanium and other cubic channels", "design": {"channel": "Si", "host": "Al", "guest": "Sc", "share": 0.1, "nitrogen": 0.2}, "what": "one periodic stack of amorphous Al₀.₉Sc₀.₁O₁.₀₉N₀.₂₇ and Si(001), with two interfaces", "formula": "Al53Sc6N19O76Si88", "method": "A stack is periodic, with two abrupt interfaces on Si(001), and has no native oxide, interlayer, hydrogen or fixed charge. The insulator has just enough extra anions to take the electrons of the faces' cut bonds. The insulator was melted and quenched between the faces by the learned potential PET-MAD, with every mass set to 25 u, under restraints that keep the channel whole, its back bonds free of anions, the anions apart and the film unpolarised. Then r²SCAN relaxed it for up to about eight steps at one k-point, with the channel's inner planes held, and lined up the two sides by the potentials at their atoms. The insulator's edges are medians over 6 cells of the glass alone, which PET-MAD quenched and r²SCAN relaxed. They are from PBE0 with 1/ε∞ of exact exchange, in one snapshot of PET-MAD's zero-point and 300 K vibrations. The channel's edges are HSE06's at r²SCAN's lattice, with the valence edge raised as spin–orbit coupling raises r²SCAN's. The code is our DFT code, but for the channel's lattice and spin–orbit shift and the glass's ε∞, which are VASP's.", "check_against_measurements": {"summary": "This method failed its check, against internal photoemission from one group on 12 channels and photoemission from seven groups on silicon. Between channels, a change in the insulator's conduction edge over the channel's valence edge was 0.68 eV off (root mean square), where 0.5 was allowed and predicting no change gives 0.70. A change of insulator was 0.69 eV off for electrons, against 0.64, and 0.87 for holes, against 0.92. Without silica, both were about twice as far off as predicting no change. Against internal photoemission, the conduction edges of insulators other than silica lay 0.5 eV too low on silicon, on average, and 0.5 eV too high on germanium. Barriers for holes were 0.7 eV too high on average, and Al₂O₃'s and HfO₂'s on silicon 0.9 to 2.3 eV too high. Nine of the alloy channels weren't compared, SiGe among them. The channel's gap, which the barrier for electrons subtracts, is unchecked, as are the density, the permittivity and the bonds.", "properties": {}}, "caveats": ["The potential feels no long-range field, and it sets where the ions near the interface end up, and so the interface's dipole. Melting eight pairs again in r²SCAN moved their mean barriers by up to 0.7 eV, and the standard errors leave that out.", "A stack has a gap if r²SCAN gives it over 0.3 eV at its one k-point. The others are averaged in, and the mean is unsound if they are the majority.", "By our own rule, a cell is partly crystallised if its cations' strongest Bragg peak is over half a perfect crystal's. Glassy ones have 0.15 to 0.4 of it, and some lie between.", "The hybrid's gaps of these glasses can miss those of real films by about 2 eV either way. Silica's is 9.9 eV against a measured 8.9 (Afanas'ev and Stesmans, 2000)."], "why_null": "On silicon, melts by this potential put the conduction edges of Al₂O₃, AlN and ZrO₂ 0.9 to 1.7 eV below those from internal photoemission, so such melts' barriers are left null where the cations are mostly Al or mostly Zr.", "against_photoemission": "This very pair wasn't compared. In the check's Al₂O₃ on Si, the insulator's conduction edge over the channel's valence edge is 1.37 eV below the median of 4 series of measurements (whose values span 0.6 eV), and the barrier for holes is 1.87 eV above the median of 6 series of measurements (whose values span 1.0 eV). Nitrogen moves the valence edge, and this design may miss by another amount.", "this_stack": {"electron_barrier_ev": null, "hole_barrier_ev": null, "r2scan_gap_at_one_k_point_ev": 0.95}, "mean_of_all_stacks": {"electron_barrier_ev": null, "hole_barrier_ev": null, "percent_with_a_gap": 100.0}, "partly_crystallised": false, "strongest_bragg_peak_of_the_cations": 0.208, "mean_atom_of_the_channel_faces": {"bonds_to_insulator_anions": 2.0, "bonds_to_insulator_cations": 0.062, "bonds_along_the_face": 0.0, "share_with_under_four_bonds": 0.0}, "largest_force_left_ev_angstrom": 0.041, "quench_ps": 13.8, "structure_from_learned_potential": {"lattice_angstrom": [[10.88, 0.0, 0.0], [0.0, 10.88, 0.0], [0.0, 0.0, 31.241]], "sites_fractional": [["Si", 0.9863, 0.9884, 0.4365], ["Si", 0.2776, 0.2842, 0.4281], ["Si", 0.0231, 0.507, 0.4365], ["Si", 0.2128, 0.7337, 0.4461], ["Si", 0.5255, 0.9891, 0.4378], ["Si", 0.7132, 0.2263, 0.4352], ["Si", 0.4603, 0.4905, 0.4385], ["Si", 0.7787, 0.7806, 0.4356], ["Si", 0.1341, 0.3881, 0.3864], ["Si", 0.3857, 0.118, 0.3947], ["Si", 0.1245, 0.8742, 0.3944], ["Si", 0.361, 0.6343, 0.3952], ["Si", 0.6101, 0.3797, 0.3954], ["Si", 0.8751, 0.1335, 0.3947], ["Si", 0.6356, 0.8742, 0.3888], ["Si", 0.8764, 0.6207, 0.3962], ["Si", 0.0027, 0.2534, 0.3491], ["Si", 0.2516, 0.0007, 0.3507], ["Si", 0.9985, 0.749, 0.35], ["Si", 0.2556, 0.512, 0.3457], ["Si", 0.5006, 0.2469, 0.349], ["Si", 0.7565, 0.0059, 0.3478], ["Si", 0.4987, 0.7484, 0.3501], ["Si", 0.7464, 0.4995, 0.3515], ["Si", 0.125, 0.125, 0.3047], ["Si", 0.375, 0.375, 0.3047], ["Si", 0.125, 0.625, 0.3047], ["Si", 0.375, 0.875, 0.3047], ["Si", 0.625, 0.125, 0.3047], ["Si", 0.875, 0.375, 0.3047], ["Si", 0.625, 0.625, 0.3047], ["Si", 0.875, 0.875, 0.3047], ["Si", 0.0, 0.0, 0.2612], ["Si", 0.25, 0.25, 0.2612], ["Si", 0.0, 0.5, 0.2612], ["Si", 0.25, 0.75, 0.2612], ["Si", 0.5, 0.0, 0.2612], ["Si", 0.75, 0.25, 0.2612], ["Si", 0.5, 0.5, 0.2612], ["Si", 0.75, 0.75, 0.2612], ["Si", 0.125, 0.375, 0.2177], ["Si", 0.375, 0.125, 0.2177], ["Si", 0.125, 0.875, 0.2177], ["Si", 0.375, 0.625, 0.2177], ["Si", 0.625, 0.375, 0.2177], ["Si", 0.875, 0.125, 0.2177], ["Si", 0.625, 0.875, 0.2177], ["Si", 0.875, 0.625, 0.2177], ["Si", 0.0, 0.25, 0.1741], ["Si", 0.25, 0.0, 0.1741], ["Si", 0.0, 0.75, 0.1741], ["Si", 0.25, 0.5, 0.1741], ["Si", 0.5, 0.25, 0.1741], ["Si", 0.75, 0.0, 0.1741], ["Si", 0.5, 0.75, 0.1741], ["Si", 0.75, 0.5, 0.1741], ["Si", 0.125, 0.125, 0.1306], ["Si", 0.375, 0.375, 0.1306], ["Si", 0.125, 0.625, 0.1306], ["Si", 0.375, 0.875, 0.1306], ["Si", 0.625, 0.125, 0.1306], ["Si", 0.875, 0.375, 0.1306], ["Si", 0.625, 0.625, 0.1306], ["Si", 0.875, 0.875, 0.1306], ["Si", 0.0013, 0.9979, 0.0856], ["Si", 0.256, 0.2442, 0.0862], ["Si", 0.0028, 0.5018, 0.0849], ["Si", 0.251, 0.7536, 0.0861], ["Si", 0.5068, 0.993, 0.0877], ["Si", 0.7487, 0.2512, 0.0891], ["Si", 0.5024, 0.4992, 0.086], ["Si", 0.7511, 0.7511, 0.0833], ["Si", 0.1317, 0.3681, 0.0427], ["Si", 0.3903, 0.1193, 0.0443], ["Si", 0.1335, 0.8825, 0.0397], ["Si", 0.3896, 0.6381, 0.0435], ["Si", 0.634, 0.3757, 0.043], ["Si", 0.8699, 0.1273, 0.0462], ["Si", 0.6225, 0.8756, 0.0388], ["Si", 0.885, 0.6343, 0.038], ["Si", 0.9731, 0.2688, 0.0027], ["Si", 0.2841, 0.989, 0.9965], ["Si", 0.0447, 0.7325, 0.9929], ["Si", 0.25, 0.5183, 0.0071], ["Si", 0.5394, 0.2202, 0.0013], ["Si", 0.7406, 0.0191, 0.9982], ["Si", 0.4767, 0.779, 0.9891], ["Si", 0.7762, 0.4832, 0.9992], ["O", 0.9924, 0.7134, 0.7539], ["Al", 0.5808, 0.6421, 0.8232], ["Al", 0.3865, 0.191, 0.7362], ["N", 0.5421, 0.0235, 0.6385], ["O", 0.3891, 0.2136, 0.6041], ["O", 0.2512, 0.0304, 0.6104], ["Al", 0.845, 0.9826, 0.8083], ["Al", 0.1122, 0.9493, 0.6127], ["O", 0.5758, 0.4895, 0.8036], ["O", 0.8347, 0.4934, 0.7592], ["O", 0.1537, 0.2969, 0.6345], ["O", 0.7971, 0.6569, 0.6089], ["O", 0.8801, 0.3793, 0.9887], ["Al", 0.8412, 0.7028, 0.6605], ["Sc", 0.2187, 0.8843, 0.916], ["Al", 0.009, 0.0858, 0.7552], ["Al", 0.5652, 0.9766, 0.5807], ["Al", 0.3148, 0.3926, 0.5203], ["Al", 0.0738, 0.6246, 0.715], ["O", 0.9395, 0.1191, 0.8074], ["O", 0.8048, 0.0182, 0.5237], ["O", 0.4819, 0.4568, 0.8875], ["O", 0.0381, 0.0049, 0.5655], ["O", 0.6771, 0.6067, 0.8674], ["Al", 0.6861, 0.1224, 0.5074], ["Al", 0.3972, 0.4076, 0.9296], ["O", 0.6601, 0.4983, 0.6892], ["Al", 0.8191, 0.7122, 0.8532], ["Al", 0.1895, 0.6274, 0.5799], ["O", 0.3789, 0.8878, 0.6793], ["O", 0.8233, 0.957, 0.9614], ["O", 0.0414, 0.0288, 0.4849], ["O", 0.1337, 0.603, 0.9876], ["O", 0.5891, 0.1294, 0.5531], ["Al", 0.5495, 0.7304, 0.4941], ["O", 0.4478, 0.6527, 0.7039], ["O", 0.8885, 0.959, 0.752], ["Al", 0.2006, 0.3411, 0.8646], ["O", 0.8069, 0.5038, 0.5393], ["Sc", 0.9219, 0.8832, 0.9151], ["O", 0.2785, 0.0562, 0.5205], ["Al", 0.4391, 0.5543, 0.5706], ["Al", 0.7855, 0.8512, 0.5287], ["O", 0.8166, 0.0975, 0.6054], ["Sc", 0.0687, 0.8248, 0.8029], ["Al", 0.9044, 0.6022, 0.5666], ["O", 0.5609, 0.5474, 0.6111], ["N", 0.1956, 0.2728, 0.5427], ["Al", 0.284, 0.9607, 0.7903], ["O", 0.3054, 0.5131, 0.9566], ["O", 0.1671, 0.2121, 0.4519], ["O", 0.4054, 0.4149, 0.6624], ["Al", 0.7155, 0.1838, 0.8366], ["O", 0.6786, 0.8561, 0.5722], ["O", 0.2796, 0.7111, 0.8971], ["Al", 0.3566, 0.9091, 0.5143], ["Al", 0.6095, 0.646, 0.6956], ["N", 0.2423, 0.0709, 0.9506], ["Sc", 0.7672, 0.4725, 0.8195], ["Al", 0.8382, 0.6561, 0.7586], ["Al", 0.6368, 0.6965, 0.5953], ["O", 0.1442, 0.4966, 0.8865], ["Al", 0.3108, 0.2855, 0.6494], ["O", 0.533, 0.6783, 0.549], ["O", 0.6109, 0.918, 0.7252], ["Al", 0.3622, 0.1676, 0.9289], ["Al", 0.4374, 0.1622, 0.8364], ["N", 0.4663, 0.1024, 0.8898], ["N", 0.4125, 0.0754, 0.783], ["O", 0.2208, 0.661, 0.6937], ["O", 0.8881, 0.8775, 0.4525], ["O", 0.2963, 0.3163, 0.7446], ["O", 0.4552, 0.2811, 0.9613], ["O", 0.9679, 0.4202, 0.4739], ["N", 0.6325, 0.1169, 0.9732], ["O", 0.7597, 0.264, 0.4883], ["Al", 0.3304, 0.7688, 0.7148], ["O", 0.4615, 0.3876, 0.5527], ["Al", 0.8652, 0.376, 0.5142], ["O", 0.9151, 0.7577, 0.5395], ["O", 0.7646, 0.0709, 0.6877], ["N", 0.3586, 0.384, 0.4624], ["O", 0.1329, 0.9974, 0.773], ["N", 0.357, 0.8673, 0.9724], ["Al", 0.1793, 0.6147, 0.9265], ["O", 0.7171, 0.5249, 0.9546], ["O", 0.5506, 0.1691, 0.7199], ["O", 0.9145, 0.5798, 0.8401], ["Al", 0.5424, 0.8896, 0.6729], ["N", 0.6425, 0.2841, 0.6277], ["O", 0.4464, 0.7154, 0.824], ["O", 0.3236, 0.6095, 0.6143], ["N", 0.9217, 0.2733, 0.561], ["O", 0.2935, 0.5455, 0.5407], ["O", 0.7524, 0.7198, 0.7141], ["O", 0.112, 0.62, 0.4545], ["Sc", 0.0744, 0.8522, 0.5267], ["O", 0.5259, 0.5869, 0.4708], ["Al", 0.1435, 0.3432, 0.7577], ["O", 0.4268, 0.9185, 0.5651], ["O", 0.7124, 0.7672, 0.4854], ["Al", 0.984, 0.2555, 0.8347], ["Al", 0.0991, 0.1291, 0.9237], ["Al", 0.3437, 0.5699, 0.6676], ["Al", 0.6756, 0.6496, 0.9241], ["Al", 0.8151, 0.2659, 0.6109], ["O", 0.3473, 0.3032, 0.8339], ["O", 0.1593, 0.6642, 0.8197], ["Al", 0.8772, 0.0196, 0.6497], ["N", 0.486, 0.8858, 0.4774], ["O", 0.0083, 0.2, 0.9598], ["N", 0.6232, 0.1059, 0.4549], ["N", 0.0327, 0.2347, 0.728], ["O", 0.089, 0.471, 0.7278], ["Al", 0.6147, 0.091, 0.9156], ["O", 0.9105, 0.2994, 0.6548], ["Al", 0.4869, 0.3937, 0.8372], ["O", 0.948, 0.598, 0.6801], ["N", 0.2316, 0.8034, 0.4948], ["N", 0.0934, 0.3758, 0.8139], ["O", 0.698, 0.058, 0.7969], ["Al", 0.049, 0.2049, 0.6689], ["Al", 0.5732, 0.0487, 0.7602], ["O", 0.5746, 0.2554, 0.8269], ["O", 0.0867, 0.2236, 0.8769], ["Al", 0.0717, 0.5353, 0.8367], ["N", 0.0535, 0.5276, 0.5803], ["Sc", 0.9206, 0.4093, 0.7091], ["O", 0.5515, 0.7199, 0.9491], ["N", 0.9067, 0.8539, 0.8377], ["O", 0.7981, 0.7472, 0.9085], ["O", 0.7384, 0.0932, 0.881], ["Al", 0.2788, 0.1408, 0.5695], ["O", 0.2834, 0.3018, 0.9121], ["O", 0.8482, 0.8646, 0.6639], ["Al", 0.7769, 0.9142, 0.714], ["O", 0.3307, 0.1537, 0.6831], ["Al", 0.3696, 0.0295, 0.6481], ["O", 0.1395, 0.7951, 0.5878], ["Al", 0.911, 0.1, 0.5582], ["Al", 0.6282, 0.1459, 0.6682], ["Al", 0.2986, 0.7322, 0.8418], ["O", 0.8251, 0.3062, 0.8375], ["Al", 0.0771, 0.3574, 0.5789], ["O", 0.7288, 0.6936, 0.799], ["Al", 0.5312, 0.2626, 0.5808], ["Al", 0.154, 0.1446, 0.4997], ["N", 0.0651, 0.7612, 0.9386], ["O", 0.6062, 0.7555, 0.6512], ["Al", 0.578, 0.4303, 0.6488], ["N", 0.0384, 0.0405, 0.6561], ["O", 0.2442, 0.8903, 0.8406], ["O", 0.0647, 0.9877, 0.9009], ["O", 0.2943, 0.822, 0.763]]}, "structure_after_r2scan": {"lattice_angstrom": [[10.88, 0.0, 0.0], [0.0, 10.88, 0.0], [0.0, 0.0, 31.241]], "sites_fractional": [["Si", 0.9806, 0.9862, 0.4357], ["Si", 0.2751, 0.2801, 0.427], ["Si", 0.0203, 0.5059, 0.4362], ["Si", 0.2098, 0.7304, 0.4454], ["Si", 0.5216, 0.9866, 0.4369], ["Si", 0.7098, 0.2234, 0.4341], ["Si", 0.4583, 0.4862, 0.4378], ["Si", 0.7763, 0.7775, 0.4344], ["Si", 0.1328, 0.3872, 0.3865], ["Si", 0.3824, 0.115, 0.3947], ["Si", 0.1219, 0.8727, 0.3946], ["Si", 0.3588, 0.6314, 0.3956], ["Si", 0.6094, 0.3784, 0.3954], ["Si", 0.8727, 0.1331, 0.3945], ["Si", 0.633, 0.8723, 0.3884], ["Si", 0.874, 0.618, 0.3959], ["Si", 0.0019, 0.2527, 0.3489], ["Si", 0.2495, 0.999, 0.3501], ["Si", 0.9967, 0.7476, 0.3498], ["Si", 0.2538, 0.5107, 0.3454], ["Si", 0.4988, 0.2449, 0.349], ["Si", 0.755, 0.0042, 0.3475], ["Si", 0.4966, 0.7458, 0.3497], ["Si", 0.7452, 0.4976, 0.3508], ["Si", 0.125, 0.125, 0.3047], ["Si", 0.375, 0.375, 0.3047], ["Si", 0.125, 0.625, 0.3047], ["Si", 0.375, 0.875, 0.3047], ["Si", 0.625, 0.125, 0.3047], ["Si", 0.875, 0.375, 0.3047], ["Si", 0.625, 0.625, 0.3047], ["Si", 0.875, 0.875, 0.3047], ["Si", 0.0, 0.0, 0.2612], ["Si", 0.25, 0.25, 0.2612], ["Si", 0.0, 0.5, 0.2612], ["Si", 0.25, 0.75, 0.2612], ["Si", 0.5, 0.0, 0.2612], ["Si", 0.75, 0.25, 0.2612], ["Si", 0.5, 0.5, 0.2612], ["Si", 0.75, 0.75, 0.2612], ["Si", 0.125, 0.375, 0.2177], ["Si", 0.375, 0.125, 0.2177], ["Si", 0.125, 0.875, 0.2177], ["Si", 0.375, 0.625, 0.2177], ["Si", 0.625, 0.375, 0.2177], ["Si", 0.875, 0.125, 0.2177], ["Si", 0.625, 0.875, 0.2177], ["Si", 0.875, 0.625, 0.2177], ["Si", 0.0, 0.25, 0.1741], ["Si", 0.25, 0.0, 0.1741], ["Si", 0.0, 0.75, 0.1741], ["Si", 0.25, 0.5, 0.1741], ["Si", 0.5, 0.25, 0.1741], ["Si", 0.75, 0.0, 0.1741], ["Si", 0.5, 0.75, 0.1741], ["Si", 0.75, 0.5, 0.1741], ["Si", 0.125, 0.125, 0.1306], ["Si", 0.375, 0.375, 0.1306], ["Si", 0.125, 0.625, 0.1306], ["Si", 0.375, 0.875, 0.1306], ["Si", 0.625, 0.125, 0.1306], ["Si", 0.875, 0.375, 0.1306], ["Si", 0.625, 0.625, 0.1306], ["Si", 0.875, 0.875, 0.1306], ["Si", 0.9998, 0.998, 0.086], ["Si", 0.2552, 0.2439, 0.0868], ["Si", 0.0027, 0.5003, 0.0854], ["Si", 0.2509, 0.7524, 0.0864], ["Si", 0.5065, 0.9928, 0.0878], ["Si", 0.7481, 0.2507, 0.0889], ["Si", 0.5019, 0.4984, 0.0861], ["Si", 0.7496, 0.7505, 0.084], ["Si", 0.1283, 0.3635, 0.0431], ["Si", 0.3858, 0.1171, 0.0447], ["Si", 0.1294, 0.8794, 0.0403], ["Si", 0.3867, 0.6344, 0.0432], ["Si", 0.6297, 0.3725, 0.0425], ["Si", 0.8675, 0.125, 0.046], ["Si", 0.6201, 0.8724, 0.0389], ["Si", 0.8804, 0.6304, 0.0392], ["Si", 0.9699, 0.2662, 0.0029], ["Si", 0.2793, 0.984, 0.9981], ["Si", 0.0382, 0.7271, 0.9945], ["Si", 0.2442, 0.514, 0.0083], ["Si", 0.5338, 0.2159, 0.0016], ["Si", 0.7364, 0.0164, 0.9992], ["Si", 0.4729, 0.7739, 0.9904], ["Si", 0.7734, 0.4794, 0.9999], ["O", 0.9863, 0.7026, 0.7531], ["Al", 0.5717, 0.6309, 0.8239], ["Al", 0.3807, 0.1829, 0.7353], ["N", 0.5382, 0.0187, 0.6372], ["O", 0.3843, 0.2062, 0.6036], ["O", 0.2431, 0.0277, 0.6092], ["Al", 0.8386, 0.9737, 0.8071], ["Al", 0.106, 0.9439, 0.6114], ["O", 0.5685, 0.478, 0.8048], ["O", 0.8275, 0.4848, 0.7585], ["O", 0.1481, 0.2915, 0.6343], ["O", 0.7925, 0.6519, 0.6079], ["O", 0.8799, 0.3789, 0.9886], ["Al", 0.8375, 0.6964, 0.6593], ["Sc", 0.2108, 0.8758, 0.9194], ["Al", 0.0022, 0.0774, 0.754], ["Al", 0.5621, 0.973, 0.5793], ["Al", 0.3109, 0.389, 0.5186], ["Al", 0.0685, 0.6164, 0.7136], ["O", 0.9326, 0.1103, 0.8062], ["O", 0.7984, 0.0149, 0.5226], ["O", 0.4686, 0.4481, 0.887], ["O", 0.0307, 0.0004, 0.5648], ["O", 0.6698, 0.599, 0.8678], ["Al", 0.6804, 0.1192, 0.506], ["Al", 0.3857, 0.3984, 0.9298], ["O", 0.653, 0.4939, 0.6882], ["Al", 0.8112, 0.7043, 0.8527], ["Al", 0.1855, 0.6254, 0.577], ["O", 0.372, 0.8837, 0.6768], ["O", 0.8184, 0.9521, 0.9621], ["O", 0.0356, 0.027, 0.4845], ["O", 0.128, 0.5988, 0.9889], ["O", 0.585, 0.1263, 0.5521], ["Al", 0.5449, 0.7269, 0.4926], ["O", 0.4414, 0.6495, 0.7014], ["O", 0.8809, 0.9511, 0.7506], ["Al", 0.1906, 0.3311, 0.8649], ["O", 0.7992, 0.4987, 0.5394], ["Sc", 0.9142, 0.8771, 0.916], ["O", 0.2719, 0.0528, 0.5195], ["Al", 0.4351, 0.5511, 0.5688], ["Al", 0.7809, 0.8478, 0.5265], ["O", 0.812, 0.0939, 0.6038], ["Sc", 0.0634, 0.8154, 0.8021], ["Al", 0.8995, 0.5991, 0.5647], ["O", 0.5557, 0.5442, 0.6101], ["N", 0.1907, 0.2694, 0.5419], ["Al", 0.2775, 0.9501, 0.7886], ["O", 0.2959, 0.5043, 0.9572], ["O", 0.1634, 0.2097, 0.4511], ["O", 0.3988, 0.41, 0.6606], ["Al", 0.7058, 0.1733, 0.8366], ["O", 0.6748, 0.8524, 0.5708], ["O", 0.2691, 0.7039, 0.8984], ["Al", 0.3524, 0.9065, 0.5137], ["Al", 0.6036, 0.6419, 0.6939], ["N", 0.233, 0.063, 0.9519], ["Sc", 0.7594, 0.4639, 0.8192], ["Al", 0.8312, 0.6479, 0.758], ["Al", 0.6329, 0.6928, 0.5938], ["O", 0.1352, 0.4881, 0.8869], ["Al", 0.3047, 0.2793, 0.6487], ["O", 0.5279, 0.6769, 0.5482], ["O", 0.6044, 0.9108, 0.7236], ["Al", 0.354, 0.158, 0.9301], ["Al", 0.4275, 0.1499, 0.8368], ["N", 0.4569, 0.0917, 0.8904], ["N", 0.4059, 0.0658, 0.782], ["O", 0.2139, 0.6533, 0.6911], ["O", 0.885, 0.874, 0.4533], ["O", 0.2893, 0.3072, 0.7439], ["O", 0.4475, 0.274, 0.9612], ["O", 0.964, 0.4205, 0.4742], ["N", 0.6265, 0.1117, 0.9737], ["O", 0.7554, 0.2609, 0.4878], ["Al", 0.3219, 0.7638, 0.7114], ["O", 0.4559, 0.3836, 0.5528], ["Al", 0.8587, 0.3736, 0.513], ["O", 0.9094, 0.7542, 0.5386], ["O", 0.7583, 0.063, 0.686], ["N", 0.3575, 0.3781, 0.4616], ["O", 0.1254, 0.9891, 0.7725], ["N", 0.3532, 0.8633, 0.9737], ["Al", 0.1689, 0.6068, 0.9277], ["O", 0.7149, 0.522, 0.955], ["O", 0.5455, 0.1615, 0.7195], ["O", 0.9059, 0.5707, 0.8399], ["Al", 0.5355, 0.8839, 0.6712], ["N", 0.6371, 0.279, 0.6268], ["O", 0.4371, 0.7046, 0.8244], ["O", 0.3191, 0.6064, 0.612], ["N", 0.9168, 0.2705, 0.5603], ["O", 0.2902, 0.5419, 0.5387], ["O", 0.7473, 0.7132, 0.7131], ["O", 0.1077, 0.6186, 0.4555], ["Sc", 0.0689, 0.85, 0.524], ["O", 0.5209, 0.5812, 0.4716], ["Al", 0.1367, 0.3356, 0.7573], ["O", 0.4206, 0.9201, 0.565], ["O", 0.7085, 0.7613, 0.4841], ["Al", 0.975, 0.2465, 0.8341], ["Al", 0.0915, 0.1218, 0.9242], ["Al", 0.3381, 0.5652, 0.6649], ["Al", 0.6694, 0.6449, 0.9246], ["Al", 0.8102, 0.2617, 0.6098], ["O", 0.3368, 0.2915, 0.8339], ["O", 0.152, 0.655, 0.8204], ["Al", 0.8706, 0.0132, 0.6478], ["N", 0.4838, 0.8845, 0.4777], ["O", 0.002, 0.197, 0.9596], ["N", 0.6189, 0.1044, 0.4537], ["N", 0.027, 0.2271, 0.7272], ["O", 0.0835, 0.4634, 0.7271], ["Al", 0.6062, 0.0809, 0.9163], ["O", 0.9029, 0.2923, 0.6547], ["Al", 0.4768, 0.3821, 0.8375], ["O", 0.9421, 0.59, 0.6792], ["N", 0.2282, 0.7994, 0.495], ["N", 0.0848, 0.3678, 0.8137], ["O", 0.6906, 0.0489, 0.7963], ["Al", 0.0433, 0.1982, 0.668], ["Al", 0.5662, 0.0399, 0.7594], ["O", 0.5642, 0.2435, 0.8273], ["O", 0.0769, 0.213, 0.8761], ["Al", 0.0633, 0.5264, 0.8371], ["N", 0.0493, 0.5252, 0.5782], ["Sc", 0.9148, 0.4026, 0.7085], ["O", 0.5471, 0.717, 0.9496], ["N", 0.9003, 0.8433, 0.8357], ["O", 0.7891, 0.7438, 0.9073], ["O", 0.728, 0.0821, 0.8808], ["Al", 0.2728, 0.1366, 0.5682], ["O", 0.2731, 0.2909, 0.9123], ["O", 0.8441, 0.8577, 0.6626], ["Al", 0.7708, 0.9069, 0.7123], ["O", 0.3275, 0.1468, 0.6818], ["Al", 0.366, 0.0261, 0.6448], ["O", 0.1337, 0.7912, 0.5865], ["Al", 0.9058, 0.0966, 0.5562], ["Al", 0.6227, 0.14, 0.6672], ["Al", 0.2904, 0.7233, 0.8433], ["O", 0.8153, 0.2959, 0.8363], ["Al", 0.0712, 0.3556, 0.5762], ["O", 0.7199, 0.6816, 0.7985], ["Al", 0.5255, 0.2577, 0.5797], ["Al", 0.1491, 0.1425, 0.4984], ["N", 0.056, 0.7538, 0.9399], ["O", 0.6019, 0.7514, 0.6497], ["Al", 0.5726, 0.4259, 0.6474], ["N", 0.0314, 0.0341, 0.655], ["O", 0.2381, 0.8803, 0.8387], ["O", 0.0592, 0.979, 0.9017], ["O", 0.2835, 0.814, 0.7597]]}, "definitions": "The barrier for holes is the channel's valence edge less the insulator's, and that for electrons is the insulator's conduction edge less the channel's. By our own rule, the glass's valence edge passes over one filled level for every 20 anions, which in oxides usually puts it 0.2 to 0.7 eV under the highest, and with nitrogen can put it further. Its conduction edge passes over up to as many empty levels that are spread over fewer than ten atoms.", "run_times": ["r²SCAN and HSE06 on the channel's crystal in our DFT code (8 atoms): 26 s on 16 vCPUs (Intel Xeon).", "melt, quench and vibrations of the glass with PET-MAD, 6 runs (123 atoms): 2,637 to 2,858 s each on 4 vCPUs (AMD EPYC).", "r²SCAN relaxation of the glass in our DFT code, 6 runs (123 atoms): 108 to 182 s each on 16 vCPUs (AMD EPYC).", "levels of the glass in our DFT code, once with HSE06 and twice with dielectric-dependent PBE0, 6 runs (123 atoms): 162 to 481 s each on 16 vCPUs (AMD EPYC, Intel Xeon).", "melt and quench of the insulator on the channel with PET-MAD, 10 runs (242 atoms): 594 to 1,226 s each on 16 vCPUs (AMD EPYC, Intel Xeon).", "r²SCAN relaxation of the stack in our DFT code, 10 runs (242 atoms): 80 to 140 s each on 16 vCPUs (AMD EPYC, Intel Xeon)."]}